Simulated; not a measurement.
{"conductor": "CoSi2 (fluorite)", "boundary": "Σ11 (113)[1-10] symmetric tilt boundary", "disorientation_deg": 50.5, "guest": "Mg in place of Co", "series": ["The resistance that guests add to the Σ11 (113)[1-10] symmetric tilt boundary of CoSi2 (fluorite)", "The resistance that Mg adds to conductors' grain boundaries"], "method": "Landauer transmission at zero bias between two semi-infinite perfect crystals, from plane-wave PAW DFT in our DFT code, in r²SCAN, PBEsol and LAK (the meta-GGA of Lebeda, Aschebrock and Kümmel), all on one structure. The junction's potential comes from a slab of 181 atoms, with about 15 Å or more of each crystal, k-points that span 38 Å or more, a Gaussian smearing of 0.1 eV and no search for lower electronic states. Each crystal's potential comes from a bulk run of its own. The plane waves fade out smoothly around 510 eV in r²SCAN, 390 eV in PBEsol and 570 eV in LAK. The conductance per area, G, is averaged over the electrons' energies at 300 K, with the atoms at rest, and is summed over 478 inequivalent k-points in r²SCAN, which the program refined. With G₁ and G₂ the perfect crystals' ballistic conductances, the specific resistance is 1/G − (1/G₁ + 1/G₂)/2, a formula that takes the arriving electrons' directions to be randomised. 1 fΩ m² is 10⁻¹⁵ Ω m². Those sizes and methods are of the cell with 2.13 guests per nm². The clean boundary has the same cutoffs, in its own repeat.", "structure_found_by": "The clean boundary is flat, ordered and at 0 K. 2,272 trials on interatomic potentials, ranked by the learned potential PET-MAD, proposed its forms, at the crystal's own composition. r²SCAN relaxed the best in a periodic bicrystal, whose boundaries are about 12 Å apart, and this is the lowest that ended soundly, or the simplest that ties with it. It was then set between two perfect crystals at r²SCAN's lattice, which were held at the offset of that bicrystal's grains, and r²SCAN relaxed the 18 Å between them again, in a slab with about 7 Å or more of each. At 1.07 guests per nm², a learned potential proposed the guest's sites, r²SCAN relaxed 8 of them, and the lowest sound one was taken. Each denser cell starts from that site in a smaller repeat, with no new search, so it needn't be the lowest form at its coverage, and whether it would form wasn't calculated. Every cell was relaxed as a bicrystal with guests at one of its two boundaries, whose grains could part and slide, and then between perfect crystals as the clean one was. The guests are an ordered array, and not a random one. The dilute guest had no moment over 0.1 μB, so no cell has spin.", "tests": "On 15 ordered grain boundaries in 11 conductors, 25 Å of each crystal in the slab changed the resistance by at most 0.5%. Relaxing a region about 10 Å thicker around each of those boundaries changed its resistance by at most 2%. As a second code, SIESTA with TBtrans repeated 200 of our smaller ordered boundaries in PBEsol, on the same structures and by the same formula. Of those, 95 had a guest, and 183 were drawn at random. It gave no result on 2 more. Our DFT code's whole resistance differed from SIESTA's by a median 1.3%, and by at most 20%. In seven null tests, in which the guest was the host's own atom in a shaken supercell, the resistance came within 1.5% of the clean boundary's, and our margin for a real change is twice that. Without the refined run, what the guests add in the main method moved by a median 0.2% of the clean boundary's resistance, and by at most 3%, in 51 cells of 19 cases. A null test at copper's coherent twin was then 3.6% off, so without that run the margin is 7% at a boundary that reflects under a tenth.", "lab_check": "We found no usable measurement of what a known amount of an impurity adds to a boundary's resistance. On elemental metals' clean boundaries this method missed its lab check, as in earlier studies, since real polycrystals resisted up to several times as much.", "the_dilute_site": {"about": "In r²SCAN, PBEsol and RPBE, on r²SCAN's structures, scaled to each method's lattice, at a fixed length and at 0 K. A negative energy favours the boundary over the guest's lowest such site in the bulk. In 20 tests, twice the area moved such an energy by about 0.04 eV on average (3 to 6% of the mean size), and by 0.2 eV at most. The lab check above isn't of these energies.", "sort": "in place of Co", "distance_from_the_boundary's_plane_A": 0.51, "segregation_energy_eV": {"r²SCAN": -2.34, "PBEsol": -2.34, "RPBE": -2.22}}, "by_coverage": [{"guests_per_nm2": 1.07, "guests'_spacing_along_their_rows_and_between_those_A": [8.4, 11.1], "doubts": ["Some of these results are doubtful; see the notes after them."], "results": {"r²SCAN": {"specific_resistance_fOhm_m2": 1.94, "conductance_per_fOhm_m2": 0.314, "perfect_crystal's_ballistic_conductance_per_fOhm_m2": 0.802, "percent_of_channels_reflected": 60.8, "program's_estimate_of_the_k_sum's_error_in_the_conductance_percent": 0.5}, "PBEsol": {"specific_resistance_fOhm_m2": 1.85, "conductance_per_fOhm_m2": 0.3241, "perfect_crystal's_ballistic_conductance_per_fOhm_m2": 0.811, "percent_of_channels_reflected": 60.0, "program's_estimate_of_the_k_sum's_error_in_the_conductance_percent": 0.5}, "LAK": {"specific_resistance_fOhm_m2": 2.0, "conductance_per_fOhm_m2": 0.3072, "perfect_crystal's_ballistic_conductance_per_fOhm_m2": 0.795, "percent_of_channels_reflected": 61.3, "program's_estimate_of_the_k_sum's_error_in_the_conductance_percent": 0.5}}, "clean_boundary's_specific_resistance_fOhm_m2": {"r²SCAN": 1.99, "PBEsol": 1.87, "LAK": 2.06}, "added_resistance_fOhm_m2": {"r²SCAN": -0.05, "PBEsol": -0.02, "LAK": -0.07}, "added_as_percent_of_the_clean": {"r²SCAN": -2, "PBEsol": -1, "LAK": -3}, "agreement": "The change is within our margin of 3% in some of the methods.", "in_r²SCAN": {"guest's_neighbours_within_1.25_times_its_shortest_bonds_A": {"Si": [2.5, 2.52, 2.59, 2.59, 2.78, 2.78, 2.9, 2.92, 3.04], "Co": [2.6, 2.62, 2.92, 2.96]}, "widening_over_the_clean_boundary_A": 0.02, "grains'_slide_from_the_start_A": 0.02, "largest_change_in_a_distance_under_3.5_A_from_the_start_A": 0.02, "guest's_Bader_charge_e": "left out, as the program doubted its basins"}, "notes_on_the_results": {"doubts": ["In r²SCAN and PBEsol and LAK this cell or the clean one lacks the second, refined self-consistent run, so their difference is less sure."]}}, {"guests_per_nm2": 2.13, "guests'_spacing_along_their_rows_and_between_those_A": [6.5, 7.2], "doubts": ["Some of these results are doubtful; see the notes after them."], "results": {"r²SCAN": {"specific_resistance_fOhm_m2": 1.7, "conductance_per_fOhm_m2": 0.3396, "perfect_crystal's_ballistic_conductance_per_fOhm_m2": 0.802, "percent_of_channels_reflected": 57.6, "program's_estimate_of_the_k_sum's_error_in_the_conductance_percent": 0.5}, "PBEsol": {"specific_resistance_fOhm_m2": 1.61, "conductance_per_fOhm_m2": 0.3511, "perfect_crystal's_ballistic_conductance_per_fOhm_m2": 0.809, "percent_of_channels_reflected": 56.6, "program's_estimate_of_the_k_sum's_error_in_the_conductance_percent": 0.5}, "LAK": {"specific_resistance_fOhm_m2": 1.75, "conductance_per_fOhm_m2": 0.3324, "perfect_crystal's_ballistic_conductance_per_fOhm_m2": 0.796, "percent_of_channels_reflected": 58.3, "program's_estimate_of_the_k_sum's_error_in_the_conductance_percent": 0.5}}, "clean_boundary's_specific_resistance_fOhm_m2": {"r²SCAN": 1.99, "PBEsol": 1.87, "LAK": 2.06}, "added_resistance_fOhm_m2": {"r²SCAN": -0.29, "PBEsol": -0.26, "LAK": -0.31}, "added_as_percent_of_the_clean": {"r²SCAN": -15, "PBEsol": -14, "LAK": -15}, "agreement": "All 3 methods with a value have it lower the resistance, by 14% to 15%.", "in_r²SCAN": {"guest's_neighbours_within_1.25_times_its_shortest_bonds_A": {"Co": [2.6, 2.62, 3.19, 3.19, 3.22, 3.22], "Si": [2.6, 2.62, 2.62, 2.62, 2.77, 2.77, 3.07, 3.07, 3.08, 3.08]}, "widening_over_the_clean_boundary_A": -0.05, "grains'_slide_from_the_start_A": 0.15, "largest_change_in_a_distance_under_3.5_A_from_the_start_A": 0.55, "guest's_Bader_charge_e": "left out, as the program doubted its basins"}, "notes_on_the_results": {"doubts": ["In r²SCAN and PBEsol and LAK this cell or the clean one lacks the second, refined self-consistent run, so their difference is less sure."]}}], "the_boundary": {"about": "In r²SCAN, for the clean boundary in the periodic bicrystal. A bond joins unlike atoms within 2.88 Å. An atom is disturbed if its neighbours lie, as a root mean square, over a tenth of the shortest bond from their places in either grain.", "lattice_constants_A": [5.316, 5.316, 5.316], "energy_J_m2": 1.024, "excess_volume_A3_per_A2": 0.06, "repeat's_area_A2": 46.9, "the_boundary's_plane_is": "no mirror or glide plane", "disturbed_atoms_per_nm2": 44.8, "net_bonds_missing_per_nm2": -2.1, "shortest_distances_A": {"bicrystal": {"Co–Co": 2.54, "Co–Si": 2.19, "Si–Si": 2.24}, "bulk": {"Co–Co": 3.76, "Co–Si": 2.3, "Si–Si": 2.66}}}, "structure_at_2.13_guests_per_nm2": {"guest's_place_among_the_atoms_between_counted_from_0": 34, "repeat_in_the_plane_A": [[7.5173, 0.0, 0.0], [1.8793, 6.233, 0.0]], "lower_crystal": {"fills_the_heights_below_A": 2.79, "vectors_A": [[-3.7587, 0.0, 0.0], [1.8793, -6.233, 0.0], [1.8793, -2.8332, 1.6027]], "atoms_A": [["Co", 1.881, 0.635, 0.386], ["Si", 1.881, 1.768, 2.39], ["Si", 1.881, 4.035, 6.396]]}, "atoms_between_A": [["Si", 3.76, 3.466, 3.196], ["Si", 7.519, 3.466, 3.194], ["Co", 7.519, 1.196, 3.582], ["Co", 3.76, 1.195, 3.583], ["Si", 5.639, 5.164, 4.0], ["Si", 1.88, 5.164, 4.002], ["Si", 5.64, 0.625, 4.773], ["Si", 1.88, 0.625, 4.774], ["Co", 3.76, 4.598, 5.213], ["Co", 7.518, 4.597, 5.212], ["Si", 7.519, 2.33, 5.581], ["Si", 3.76, 2.329, 5.582], ["Si", 1.88, 4.04, 6.421], ["Si", 5.639, 4.045, 6.425], ["Co", 5.64, 1.746, 6.765], ["Co", 1.881, 1.747, 6.768], ["Si", 3.761, 5.721, 7.221], ["Si", 7.517, 5.718, 7.218], ["Si", 7.52, 1.191, 7.961], ["Si", 3.759, 1.191, 7.967], ["Co", 1.882, 5.164, 8.488], ["Co", 5.638, 5.173, 8.502], ["Si", 5.638, 2.896, 8.711], ["Si", 1.883, 2.89, 8.73], ["Si", 7.509, 4.588, 9.671], ["Si", 3.767, 4.581, 9.681], ["Co", 7.511, 2.328, 9.983], ["Co", 3.769, 2.319, 9.982], ["Si", 0.017, 0.006, 10.474], ["Si", 5.623, 6.196, 10.543], ["Si", 5.638, 1.546, 10.843], ["Si", 1.884, 1.565, 10.879], ["Si", 4.435, 3.426, 12.012], ["Si", 6.827, 3.434, 12.012], ["Mg", 1.865, 3.931, 12.012], ["Co", 3.744, 5.728, 12.012], ["Co", 7.52, 5.773, 12.012], ["Si", 1.885, 1.566, 13.145], ["Si", 5.638, 1.547, 13.181], ["Si", 5.623, 6.197, 13.481], ["Si", 0.017, 0.007, 13.549], ["Co", 7.511, 2.329, 14.041], ["Co", 3.77, 2.32, 14.042], ["Si", 3.768, 4.581, 14.342], ["Si", 7.51, 4.589, 14.352], ["Si", 1.884, 2.891, 15.294], ["Si", 5.638, 2.897, 15.312], ["Co", 5.639, 5.174, 15.522], ["Co", 1.883, 5.164, 15.536], ["Si", 3.76, 1.192, 16.057], ["Si", 7.521, 1.192, 16.062], ["Si", 7.518, 5.719, 16.806], ["Si", 3.762, 5.722, 16.802], ["Co", 1.882, 1.748, 17.255], ["Co", 5.641, 1.747, 17.258], ["Si", 5.641, 4.045, 17.599], ["Si", 1.881, 4.041, 17.602], ["Si", 7.52, 2.33, 18.442], ["Si", 3.761, 2.33, 18.441], ["Co", 3.762, 4.599, 18.81], ["Co", 7.519, 4.598, 18.811], ["Si", 5.641, 0.626, 19.25], ["Si", 1.882, 0.626, 19.25], ["Si", 5.641, 5.165, 20.023], ["Si", 1.882, 5.165, 20.022], ["Co", 7.52, 1.197, 20.441], ["Co", 3.761, 1.196, 20.44], ["Si", 3.761, 3.467, 20.827], ["Si", 7.52, 3.467, 20.829]], "upper_crystal": {"fills_the_heights_above_A": 21.233, "vectors_A": [[3.7587, 0.0, 0.0], [-1.8793, 6.233, 0.0], [-1.8793, 2.8332, 1.6027]], "atoms_A": [["Co", 7.52, 5.735, 12.418], ["Si", 7.52, 4.602, 14.422], ["Si", 7.52, 2.335, 18.428]]}}, "run_times": ["r²SCAN relaxation between two leads, in our DFT code (121 atoms): 16 s on one H200.", "r²SCAN relaxation of a bicrystal and its third vector, in our DFT code, 2 runs (90 to 180 atoms): 47 to 94 s each on 32 vCPUs (AMD EPYC).", "r²SCAN relaxation of a bicrystal and its third vector, in our DFT code, 2 runs (90 to 180 atoms): 11 to 14 s each on one H200.", "r²SCAN relaxation between two leads, in our DFT code, 2 runs (121 to 242 atoms): 203 to 473 s each on 32 vCPUs (Intel Xeon).", "r²SCAN transmission in our DFT code, 2 runs (181 to 362 atoms): 143 to 413 s each on one H100.", "PBEsol transmission in our DFT code, 2 runs (181 to 362 atoms): 108 to 324 s each on one H100.", "LAK transmission in our DFT code, 2 runs (181 to 362 atoms): 211 to 468 s each on one H100.", "r²SCAN transmission in our DFT code (181 atoms): 1,387 s on 32 vCPUs (AMD EPYC).", "PBEsol transmission in our DFT code (181 atoms): 5,811 s on 32 vCPUs (Intel Xeon).", "LAK transmission in our DFT code (181 atoms): 3,809 s on 32 vCPUs (AMD EPYC)."]}